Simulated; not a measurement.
{"formula": "Sr6Sn2NS", "space_group": "Fm-3m", "property": "optical response and colour of a metal", "method": {"name": "r²SCAN+rVV10", "program": "dft", "known_error": "In our tests on 21 metals, its reflectance near 633 nm missed the measured one by 4 percentage points in the median, but by 19 to 28 in copper, TiN and AuAl₂, and in an earlier test by 38 in VN."}, "notes": ["The spectrum is that of independent particles, without local fields or spin–orbit coupling. The free electrons' damping isn't calculated, but taken as 0.1 eV. The transitions between bands are smeared by 0.1 eV, and their lifetimes, which would smooth peaks and dips, are left out.", "A reflectance is a flat surface's at normal incidence, and the colour is that of its mirror reflection in daylight. They and ε are means over polarisations. The film is free-standing and has that mean ε, and the sunlight is AM1.5G. The sphere is far smaller than the wavelength, and a value for a range is a mean over photon energy. The dip is the lowest clear local minimum from 390 to 750 nm, and its place is only rough.", "The lowest plasmon is taken as the first energy at which ε₁ rises through zero with an ε₂ under 2, or under 5 if that zero is sharp. The strongest peak of energy loss can lie far higher."], "values": {"unscreened_plasma_energy_of_free_electrons_eV": 2.22, "lowest_plasmon_eV": 5.44, "interband_onset_eV": null, "reflectance_percent": {"450 nm": 31, "550 nm": 34, "633 nm": 30, "650 nm": 29}, "permittivity_at_633_nm": {"ε1": 11, "ε2": 3.7}, "dip_in_reflectance": {"wavelength_nm": 460, "reflectance_percent": 30}, "interband_ε2": {"0.5 eV": 8.7, "0.75 eV": 4.0, "1 eV": 2.0, "1.25 eV": 0.86, "1.5 eV": 1.1, "2 eV": 4.1, "3 eV": 12, "5 eV": 2.9}, "colour_CIELAB": {"L*": 65, "a*": -5, "b*": 1, "C*": 5}, "sunlight_absorbed_by_an_opaque_piece_percent": 70, "daylight_through_a_10_nm_film_percent": 46, "absorption_of_a_small_sphere_in_water_um2_per_um3": {"400 to 700 nm": 8.5, "700 to 1350 nm": 4.4}, "mean_interband_ε2_from_800_to_2500_nm": 2.7}, "structure": {"cell": {"a": 10.804}, "sites": [["Sr", "24e", 0.2359, 0, 0], ["Sn", "8c", 0.25, 0.25, 0.25], ["N", "4a", 0, 0, 0], ["S", "4b", 0.5, 0.5, 0.5]], "relaxed_in": "r²SCAN+rVV10", "starting_structure": "a calculated one from the Alexandria database"}, "ground_state": {"method": "r²SCAN+rVV10", "program": "dft", "energy_above_hull_meV_per_atom": 45, "magnetic_order": "none"}, "notes_on_the_results": {"notes": ["The mean ε₁ first rises through zero at 0.96 eV, but with an ε₂ of 2.8 that is too damped to count as a plasmon. With such a loss a zero counts only if its width is under a fifth of its energy, and this one's width is 0.34 eV. The lowest zero that is sharp, or has little loss, is the plasmon at 5.44 eV.", "Up to 8 eV, the mean ε₂ of the transitions between bands has local peaks of 9.5 at 2.4 eV, 17 at 3.2 eV, 3.4 at 5.9 eV and 3.5 at 7.4 eV. It is already over 1 at 0.3 eV, the lowest energy that is looked at, so no onset is given. But it falls under 1 higher up. Counting only energies below 5 eV, it stays there longest from 1.22 eV, and that stretch ends at 1.47 eV. A clear window, in which it stays under 1 just above the plasmon, is looked for only where the plasmon lies under 5 eV.", "Between 0.5 and 5 eV, a small sphere of it in water absorbs with its most prominent peak at 4.80 eV, where its cross-section for each volume is 119 μm² per μm³ and ε is −1.7 + 3.3i. The sphere's plasmon needs ε₁ near −3.5 and a small ε₂."]}, "run_times": {"this_property": ["r²SCAN+rVV10 single point with independent-particle optics (10 atoms, 6×6×6 k-mesh, 165 bands, k·p interpolation between the k-points): 64 s on 4 vCPUs (AMD EPYC)."]}}